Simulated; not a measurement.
{"film": "amorphous In–Ga–Zn oxide (In:Ga:Zn = 2:3:1)", "defect": "an oxygen vacancy", "series": "Oxygen vacancies in amorphous In–Ga–Zn oxide (In:Ga:Zn = 2:3:1), from site to site", "method": "Plane-wave PAW DFT in our DFT code, at the one k-point (¼, ¼, ¼) and at the film's own fixed lattice. r²SCAN found the structures, with the middle of a smooth cutoff at 330 eV in the searches and then at 540 eV. HSE06, DD-PBE0 and HISS are single points at those structures, at 510 eV. DD-PBE0 has 1/ε∞ = 0.282 of exact exchange, by the film's calculated ε∞, and HISS is a double range-separated hybrid. An even number of electrons was relaxed without spin, and then tested for a lower magnetic state in r²SCAN, but in the hybrids only at saddles with a narrow gap. \"HSE06, relaxed\" is no single point, but has each structure converged again in HSE06. At each charge DFT relaxed starting structures about the site, and for a full shell that stayed there a learned potential proposed more. The lowest form at the site was taken, which needn't be the lowest in the cell. Where hops were searched, it then settled, step by step, into any lower minimum that it reaches with its electrons kept, either over less than 0.2 eV or, if that minimum is no hop away, by a way no higher than its lowest hop. Values are for the settled form unless they say otherwise. A vacancy lies at that O site of the perfect film which is left over when all O are matched to those by the least movement, so it can move while trapped electrons stay on some of the same metals. An ionised one often settles at another site, and its main level then includes that move. Annealing, which wasn't done, would let an ionised one find lower sites and the glass close up further about it, and so raise its levels. A formation energy has the Fermi level at the conduction edge, counts O from ½O₂ and H from ½H₂ at rest, and has Kumagai and Oba's correction for a charge's images. A level (q/q′) is the Fermi level at which those charges tie. Levels are counted from the same method's conduction edge in the perfect cell, with its atoms at rest, so a negative one is in the gap and a positive one in the band. That edge is at Γ, from a 2×2×2 mesh. Electrons that spread over more than a quarter of the atoms are the band's, and give no value. Atoms' shares and charges, lengths and harmonic wavenumbers are r²SCAN's. A free energy adds the ideal gas and three modes for each atom that comes or goes, and no other change in the film's vibrations or edges. To see whether the glass itself had relaxed, each full shell's form was undone, with any missing O put back in the best of up to 25 holes. A form one hop away wasn't, and may include such a gain. It's the end of one of the lowest few hops, and others may end lower. In, Ga and Zn count as bonded to O within 2.65, 2.35 and 2.5 Å, and to H within 2.45, 2.2 and 2.25. A bond to O is broken or made if it passes that by 0.15 Å on both sides. Coordinates are in Å from the O, the vacant site, the H or the middle of two H.", "film's_making": "The film is modelled by 8 cubic, periodic and stoichiometric cells of 174 atoms, with no surface and no hydrogen of their own. A learned potential cooled each from a melt, at 10 K/ps from 1,900 to 700 K, at no pressure. r²SCAN relaxed the cells to zero pressure, though a cube keeps a shear stress of about 1 GPa, and aged them: it put a vacancy (neutral, and +2) or a proton at each O, or a hydride beside each metal atom, relaxed, undid that and relaxed again, and kept any form that was over 0.04 eV lower with no O–O or metal–metal bond. A wider search can still find lower ones. A sputtered or ALD film isn't made so, and its structure may differ.", "known_errors": "At 34 sites r²SCAN's search was repeated with twice the effort and another seed. Of their 60 forms, 49 kept their energy within 0.05 eV. Seven came out lower, by up to 0.4 eV (about 30% of r²SCAN's gap), and four higher, by up to 0.75. Forms in five compositions were relaxed again in cells eight times as large, in r²SCAN at the lower cutoff and with no new search. Some bare vacancies then gave their electrons to the band, and fell by 0.4 to 1.5 eV (30% of r²SCAN's gap or more), so the small cell can hold forms that a film wouldn't. They were all three neutral ones whose filled level lay within 0.3 eV of the conduction edge, three of 13 from there to 0.7, and seven of nine at +1 within 0.6, but none of 13 deeper forms. With electrons kept at the defect, 39 levels moved by 0.05 eV (root mean square; 4% of that gap), and 81 formation energies by 0.06, but 20 others, in which more than five atoms move over 0.5 Å, by 0.18 (15%). At the same structures, 16 r²SCAN levels differed in VASP by 0.04 eV, and 40 formation energies by 0.07 (root mean squares; 3 and 5% of the gap). From each method's conduction edge, 29 levels lay on average 0.57 eV higher in r²SCAN than in the RPA with G₀W₀'s edge, and 0.40 higher in HSE06 (19 and 14% of G₀W₀'s gap). DD-PBE0's and HISS's differed from the RPA's by 2 and 5% of it (root mean squares), though their gaps are 17% wider. Where the ionised vacancy barely stays at its site, how far it settles depends on the search. ", "lab_check": "We found no measured thermodynamic level or formation energy of this defect in an amorphous film, so those and their trends with composition are unchecked. In crystalline ZnO, each method makes the vacancy deep, with no stable +1 charge, as is observed. Its filled level's depth there was 32% (1.0 eV) less than its absorption peak's energy in HSE06, which misses our bar of 0.8 eV, and 9 to 11% less in DD-PBE0 and HISS. With no bar set, 53 neutral vacancies' filled levels in amorphous InGaZnO₄ were compared with the mean optical depths of states in two sorts of transistor, which were put down to vacancies only by comparison with DFT. On average HSE06's were 17 and 31% too shallow, DD-PBE0's 36 and 13% too deep, and HISS's within 15%. HSE06's gap of amorphous InGaZnO₄ is 21% under measured ones, and DD-PBE0's and HISS's are 8 to 9% over.", "cell": {"atoms": "In24 Ga36 Zn12 O102", "side_Å": 12.95, "film's_density_g/cm³": 5.81}, "site": "cell 3, site 137 (InGaZn2), an O that was chosen at random, apart from its cell's others", "that_O_in_the_perfect_film": {"its_metals_(and_how_many_O_each_has)": "Ga at 1.91 Å (5 O), Zn at 1.95 Å (4 O), Zn at 1.98 Å (4 O), In at 2.20 Å (6 O)", "Bader_charge_e": -1.3, "electron's_potential_energy_over_the_mean_at_O_eV": -0.59, "atoms_within_3.5_Å_xyz": "O 0.00 0.00 0.00; Ga 0.01 -1.44 1.25; Zn -1.29 1.39 0.46; Zn 1.55 1.21 0.26; In -0.53 -1.13 -1.81; O -0.83 -2.57 -0.20; O -2.39 0.18 1.52; O 1.71 -2.02 1.05; O 0.32 -0.51 2.98; O 1.01 3.00 -0.31; O -1.98 2.27 -1.16; O -2.84 -0.67 -1.43; O 3.21 0.48 -0.11; O 1.81 -1.73 -2.11; O -0.58 0.36 -3.22; O 1.54 1.98 2.19; In -2.90 -1.73 0.54; O -1.59 -2.13 2.18"}, "cell's_gap_eV": {"r²SCAN": 1.6, "HSE06": 2.73, "DD-PBE0": 3.75, "HISS": 3.66, "HSE06, relaxed": 2.84}, "calculated_static_permittivity_in_the_correction": 12.9, "charges": [{"charge": "+2", "starting_structures": "30, of which 12 went to another place or bonding", "has_settled_at_another_O_site": {"its_metals_(and_how_many_O_each_has)": "Ga at 1.96 Å (4 O), Ga at 2.02 Å (5 O), In at 2.19 Å (6 O), In at 2.35 Å (6 O)", "Bader_charge_e": -1.31, "electron's_potential_energy_over_the_mean_at_O_eV": -0.25}, "from_the_chosen_site_Å": 2.71, "film's_change": {"furthest_move": "O by 2.62 Å", "move_over_0.5_Å": "3 O and 2 Ga", "bonds_broken": "2 In–O, 1 Ga–O and 1 Zn–O", "bonds_made": "2 Ga–O and 3 Zn–O"}, "atoms_within_3.5_Å_xyz": "O -0.53 0.09 1.75; Ga 0.89 1.26 1.57; In 0.33 1.63 -1.72; In -2.20 0.96 0.80; O 0.74 2.52 0.17; O 2.46 0.52 1.08; O -0.81 -2.65 -0.72; O -1.89 1.90 -1.20; Ga 0.29 -2.85 0.71; O 0.15 -0.06 -2.97; O -3.11 -0.85 0.44; Ga -2.50 -1.96 -0.87; O 2.08 -2.47 0.73; O 1.64 -2.19 -1.95; O 2.57 0.91 -1.96", "formation_energy_eV": {"r²SCAN": 3.1, "HSE06": 3.25, "DD-PBE0": 4.13, "HISS": 4.23, "HSE06, relaxed": 3.37}, "of_which_the_images'_correction_in_r²SCAN_eV": 0.37, "a_lower_form_one_hop_away": {"hop": "the vacancy moves", "barrier_in_r²SCAN_eV": 1.39, "formation_energy_eV": {"r²SCAN": 2.8, "HSE06": 2.93, "DD-PBE0": 3.82, "HISS": 3.89, "HSE06, relaxed": 3.09}}, "formation_energy_at_the_chosen_site,_before_it_settles_eV": {"r²SCAN": 4.28, "HSE06": 4.5, "DD-PBE0": 5.44, "HISS": 5.78, "HSE06, relaxed": 4.63}}, {"charge": "+1", "starting_structures": "7, of which 2 gave electrons to the conduction band", "trapped_electrons": {"of_the_highest_filled_level": "Zn with 3 O has 22% (and gains 0.34 e), Zn with 3 O has 20% (and gains 0.28 e)", "closest_of_those_metals": "Zn–Zn at 2.57 Å, against 2.85 in the perfect film"}, "film's_change": {"furthest_move": "Ga by 0.99 Å", "move_over_0.5_Å": "2 Ga and 1 O", "bonds_broken": "1 Ga–O and 1 Zn–O", "bonds_made": "2 Ga–O"}, "trapped_electrons'_Kohn–Sham_level_eV": {"r²SCAN": -0.82, "HSE06": -1.41, "DD-PBE0": -2.33, "HISS": -2.03}, "formation_energy_eV": {"r²SCAN": 4.43, "HSE06": 4.34, "DD-PBE0": 4.78, "HISS": 4.89}, "of_which_the_images'_correction_in_r²SCAN_eV": 0.09}, {"charge": "0", "starting_structures": "35, of which 2 gave electrons to the conduction band", "trapped_electrons": {"of_the_highest_filled_level": "Zn with 3 O has 15% (and gains 0.42 e), Ga with 3 O has 13% (and gains 0.58 e), Zn with 3 O has 12% (and gains 0.29 e)", "closest_of_those_metals": "Zn–Ga at 2.45 Å, against 3.22 in the perfect film"}, "film's_change": {"furthest_move": "Ga by 0.96 Å", "move_over_0.5_Å": "3 Ga and 2 O", "bonds_broken": "1 In–O, 2 Ga–O and 1 Zn–O", "bonds_made": "2 Ga–O"}, "atoms_within_3.5_Å_xyz": "Ga 0.34 -0.80 0.94; Zn -1.02 1.39 0.39; Zn 1.45 1.27 0.27; O -0.78 -1.86 -0.13; In -0.61 -1.19 -2.04; O -2.30 0.32 1.40; O 1.79 -1.90 0.91; O 0.25 -0.52 2.86; O -1.89 2.30 -1.16; In -2.80 -1.64 0.48; O 1.61 -1.68 -2.32; O 3.23 0.66 0.07; O 1.10 3.10 -0.26; O -0.66 0.43 -3.23; O -2.91 -0.65 -1.56; O 1.56 2.05 2.23", "trapped_electrons'_Kohn–Sham_level_eV": {"r²SCAN": -1.24, "HSE06": -1.99, "DD-PBE0": -2.92, "HISS": -2.67, "HSE06, relaxed": -1.99}, "formation_energy_eV": {"r²SCAN": 3.87, "HSE06": 3.53, "DD-PBE0": 3.54, "HISS": 3.65, "HSE06, relaxed": 3.56}, "a_lower_form_one_hop_away": {"hop": "the vacancy moves", "barrier_in_r²SCAN_eV": 0.79, "formation_energy_eV": {"r²SCAN": 3.44, "HSE06": 3.08, "DD-PBE0": 3.11, "HISS": 3.31, "HSE06, relaxed": 3.11}}}], "level_(+2/0)_from_the_conduction_edge_eV": {"r²SCAN": 0.38, "HSE06": 0.14, "DD-PBE0": -0.3, "HISS": -0.29, "HSE06, relaxed": 0.1}, "that_level_with_the_lower_forms_one_hop_away_eV": {"r²SCAN": 0.32, "HSE06": 0.07, "DD-PBE0": -0.35, "HISS": -0.29, "HSE06, relaxed": 0.01}, "stable_charge_at_the_conduction_edge,_before_any_hop": {"r²SCAN": "+2", "HSE06": "+2", "DD-PBE0": "0", "HISS": "0", "HSE06, relaxed": "+2"}, "those_methods_agree_on_it": false, "levels_with_every_charge_at_the_chosen_site_eV": {"(+2/0)": {"r²SCAN": -0.21, "HSE06": -0.48, "DD-PBE0": -0.95, "HISS": -1.07, "HSE06, relaxed": -0.53}, "(+2/+1)": {"r²SCAN": 0.15, "HSE06": -0.16, "DD-PBE0": -0.66, "HISS": -0.9}, "(+1/0)": {"r²SCAN": -0.56, "HSE06": -0.81, "DD-PBE0": -1.24, "HISS": -1.24}}, "correlation_energy_U_there,_the_second_electron's_level_less_the_first's_eV": {"r²SCAN": -0.7, "HSE06": -0.65, "DD-PBE0": -0.58, "HISS": -0.34}, "notes": ["At charge +2, a plain relaxation, as the O left it, took the vacancy to another site, and lower than its form at the chosen site settled, so it settled from there instead.", "At charge +1, the program warns of unconfirmed_state in relaxed HSE06.", "At charge +1, relaxing in HSE06 led to another structure, with a move of 2.0 Å, so that has no value."], "note_on_the_runs": "A run of rough relaxations has up to four, with the time of all and the steps of the longest.", "run_times": ["rough r²SCAN relaxations of a search, in our DFT code, 32 runs (173 to 174 atoms): 38 to 533 s each on 8 vCPUs (AMD EPYC).", "relaxations with a learned potential, and not DFT, 2 runs (173 atoms): 4 to 8 s each on one shared H100.", "rough r²SCAN relaxations of a search, in our DFT code, 35 runs (173 to 174 atoms): 138 to 1,532 s each on 4 vCPUs (AMD EPYC, Intel Xeon).", "r²SCAN relaxation and single point, in our DFT code, 7 runs (173 to 174 atoms): 194 to 434 s each on 8 vCPUs (AMD EPYC, Intel Xeon).", "single points in HSE06, DD-PBE0, HISS, with the search for lower states, in our DFT code, 5 runs (173 to 174 atoms): 40 to 196 s each on one H100.", "HSE06 relaxation and single point, in our DFT code, 5 runs (173 to 174 atoms): 22 to 90 s each on one H100.", "the molecule O₂ in each method, in our DFT code (2 atoms): 42 s on one H200.", "r²SCAN force constants by finite differences, in our DFT code (174 atoms): 349 s on 8 vCPUs (Intel Xeon).", "single points in r²SCAN, HSE06, DD-PBE0, HISS, with the search for lower states, in our DFT code (174 atoms): 139 s on one H100.", "single points in HSE06, with the search for lower states, in our DFT code (174 atoms): 41 s on one H100."]}